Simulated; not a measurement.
{"formula": "CsScGeS3", "space_group": "P2_1/m", "property": "lattice thermal conductivity", "of": {"temperature_K": 600}, "method": {"name": "the phonons' Boltzmann equation with three-phonon, four-phonon and isotope scattering, and wave-like tunnelling between branches, on forces from r²SCAN+rVV10", "program": "The DFT code, phono3py 4.13 and FourPhonon 1.3, with our own scripts for the force constants", "known_error": "In our test of r²SCAN near 300 K on 7 crystals with such strongly damped phonons, it was typically a factor of 1.4 from the measured value, and mostly too low."}, "notes": ["The crystal is taken as perfectly ordered, and any mixing of its elements on one kind of site, as in a solid solution, would usually lower the conductivity, and greatly if their masses differ widely.", "The conductivity is a mean over directions, for the perfect lattice as it is at 0 K, whether or not that survives to this temperature.", "The force constants were fitted to the forces in 118 randomly displaced supercells, with Born charges found by perturbation theory with r²SCAN.", "The strongest bonds set the cubic forces' share, which says little of a loosely held atom.", "The carriers' medians are weighted by the heat that each mode carries, and that of the free path needn't be the product of the other two. These medians follow whichever modes still carry the heat, so more scattering can raise them.", "The carriers' speed along a direction is only its part that way, and the figures that name no direction are of the mean.", "Branches are counted from the lowest at each wavevector.", "The phonons' mesh has 833 wavevectors, and a listed mode's share of the heat is that of all its equivalent wavevectors together. The modes nearest Γ also stand for the longer waves that the mesh misses, so their shares, and those of the lowest frequencies, depend on the mesh.", "Tunnelling between branches is in the conductivity, and is left out of the shares of the heat and of the medians.", "An element's sites are numbered in the order in which the structure lists them.", "Wavevectors q are in the reciprocal axes of the conventional cell.", "The remaining notes are on the crystal's structure and ground state.", "The gap in r²SCAN+rVV10 is typically 20 to 30% too narrow, by our tests."], "caution": "Some of these results are doubtful; see the notes after them.", "values": {"conductivity_W_per_m_K": 0.96, "conductivity_by_axis_W_per_m_K": {"a": 0.59, "b": 1.6, "c": 0.65}, "principal_conductivities_W_per_m_K": [0.54, 0.78, 1.6], "isotopically_pure_conductivity_W_per_m_K": 0.96, "conductivity_in_100_nm_grains_W_per_m_K": 0.84, "conductivity_by_axis_within_one_100_nm_grain_W_per_m_K": {"a": 0.47, "b": 1.4, "c": 0.54}, "frequency_below_which_heat_is_carried_in_100_nm_grains_cm-1": {"50%": 57, "90%": 204}, "percent_of_heat_by_the_lowest_three_branches_in_100_nm_grains": 42, "lattice_thermal_diffusivity_mm2_per_s": 0.63, "isochoric_heat_capacity_MJ_per_m3_K": 1.52, "heat_carriers": {"median_free_path_nm": 4.9, "median_speed_km_per_s": 2.0, "median_lifetime_ps": 3.3, "percent_of_heat_capacity_that_carries_half_the_heat": 2.0}, "heat_carriers_along_the_best_direction": {"median_speed_km_per_s": 1.6, "median_lifetime_ps": 2.0, "percent_of_heat_capacity_that_carries_half_the_heat": 3.8}, "heat_carriers_along_the_worst_direction": {"median_speed_km_per_s": 1.6, "median_lifetime_ps": 10, "percent_of_heat_capacity_that_carries_half_the_heat": 0.15}, "frequency_below_which_heat_is_carried_cm-1": {"50%": 48, "90%": 189}, "percent_of_heat_by_frequency_cm-1": {"0 to 50": 52, "50 to 100": 24, "100 to 150": 10, "150 to 200": 5, "200 to 250": 3, "250 to 300": 3, "over 300": 3}, "percent_of_heat_by_branch": {"1": 17, "2": 16, "3": 18, "4": 5, "5": 7, "6": 4, "7 to 36": 34}, "modes_that_carry_the_most_heat": [{"branch": 3, "at": "q = (0, 1/17, 0)", "equivalent_wavevectors": 2, "frequency_cm-1": 25, "speed_km_per_s": 4.6, "lifetime_ps": 16, "percent_of_heat": 2.6}, {"branch": 1, "at": "q = (1/7, 0, 0)", "equivalent_wavevectors": 2, "frequency_cm-1": 14, "speed_km_per_s": 2.3, "lifetime_ps": 48, "percent_of_heat": 2.0}, {"branch": 3, "at": "q = (0, 0, 1/7)", "equivalent_wavevectors": 2, "frequency_cm-1": 18, "speed_km_per_s": 3.7, "lifetime_ps": 21, "percent_of_heat": 1.9}, {"branch": 3, "at": "q = (1/7, 0, −1/7)", "equivalent_wavevectors": 2, "frequency_cm-1": 23, "speed_km_per_s": 3.7, "lifetime_ps": 16, "percent_of_heat": 1.9}, {"branch": 1, "at": "q = (0, 0, 1/7)", "equivalent_wavevectors": 2, "frequency_cm-1": 9, "speed_km_per_s": 2.2, "lifetime_ps": 54, "percent_of_heat": 1.7}, {"branch": 2, "at": "q = (0, 0, 1/7)", "equivalent_wavevectors": 2, "frequency_cm-1": 13, "speed_km_per_s": 2.7, "lifetime_ps": 32, "percent_of_heat": 1.6}, {"branch": 2, "at": "q = (0, 1/17, 0)", "equivalent_wavevectors": 2, "frequency_cm-1": 15, "speed_km_per_s": 2.7, "lifetime_ps": 25, "percent_of_heat": 1.4}, {"branch": 3, "at": "q = (1/7, 0, 0)", "equivalent_wavevectors": 2, "frequency_cm-1": 21, "speed_km_per_s": 3.4, "lifetime_ps": 15, "percent_of_heat": 1.4}], "heat_capacity_weighted_anharmonic_linewidth_percent_of_frequency": 6.6, "cubic_forces_at_classical_thermal_displacements_percent_of_harmonic": 28, "four_phonon_percent_of_heat_carrying_phonons_scattering": 14, "tunnelling_percent_of_conductivity": 22}, "structure": {"cell": {"a": 8.677, "b": 3.768, "c": 10.745, "beta": 113.79}, "sites": [["Cs", "2e", 0.2236, 0.25, 0.2671], ["Sc", "2e", 0.6257, 0.25, 0.1509], ["Ge", "2e", 0.1343, 0.25, 0.5626], ["S", "2e", 0.1431, 0.25, 0.779], ["S", "2e", 0.5929, 0.25, 0.9059], ["S", "2e", 0.6693, 0.25, 0.408]], "relaxed_in": "r²SCAN+rVV10", "starting_structure": "a calculated one from the Open Quantum Materials Database"}, "ground_state": {"method": "r²SCAN+rVV10", "program": "dft", "energy_above_hull_meV_per_atom": 30, "magnetic_order": "none"}, "notes_on_the_results": {"notes": ["The direction of the lowest principal value lies 25° from a.", "The conductivity would be 15% higher without four-phonon scattering, and 1% lower in the relaxation-time approximation.", "Our own correction for the longest sound waves, which phono3py's mesh samples poorly, gives 9% of the conductivity.", "The grains' walls are taken to scatter every phonon. The conductivity in grains includes 0.21 W/(m K) of tunnelling, which was calculated again with the walls' scattering added to the modes' widths. The values by axis within one grain include tunnelling.", "Tunnelling isn't calculated again for the mean values without four-phonon scattering and with one isotope of each element, but is held at 0.21 W/(m K).", "By the fitted force constants, the lowest optical mode at Γ is 42 cm⁻¹, moving the atoms mostly along b, with 98% of its kinetic energy on Cs; and the lowest mode of the waves that double the cell, at q = (1/2, 0, 1/2), is 25 cm⁻¹, with 33% of its kinetic energy on S (16% on S1 and 11% on S2), 26% on Ge, 25% on Cs and 16% on Sc. Under 40 cm⁻¹ the fit can be off by tens of cm⁻¹, and can hide a weak instability. A mode can be low because its atoms are heavy, so these shares needn't show which atom is held most loosely.", "At 600 K its phonons are strongly damped. Heat then also shifts their frequencies, which is left out, and can change the value by a third or more.", "A separate calculation of its harmonic spectrum, by frozen waves, found no imaginary mode at its own wavevectors."]}, "run_times": {"this_property": ["Drawing of randomly displaced supercells: 1 s on 4 vCPUs (AMD EPYC).", "r²SCAN+rVV10 single point, 122 runs: from 5 s (36 atoms, 2×2×2 k-mesh) to 37 s (60 atoms, 18 k-points) on 16 vCPUs, summing to 22 min.", "r²SCAN DFPT permittivity and Born charges with their ground state (12 atoms, 72 k-points, further k-points of its own for the field's response): 36 s on 16 vCPUs (AMD EPYC).", "phono3py and FourPhonon, phonon Boltzmann transport with three-phonon scattering and randomly sampled four-phonon processes, after a fit of force constants to given forces (12 atoms, 833 three-phonon q-points): 6.0 min on 16 vCPUs (AMD EPYC).", "Together these used 7.5 vCPU-hours."]}}